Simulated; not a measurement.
{"material": "amorphous Si₀.₆Ta₀.₄O₁.₈₉N₀.₂₁ on 4H-SiC", "family": "amorphous insulators on GaN and silicon carbide", "design": {"channel": "4H-SiC", "host": "Si", "guest": "Ta", "share": 0.4, "nitrogen": 0.1}, "what": "band alignment of amorphous Si₀.₆Ta₀.₄O₁.₈₉N₀.₂₁ on 4H-SiC(0001)", "method": "The line-up is the mean of 10 stacks in r²SCAN, and the insulator's edges are the median of 6 vibrating cells in dielectric-dependent PBE0. All were quenched with the learned potential PET-MAD. The channel's edges are HSE06's, with spin–orbit coupling. The code is our DFT code, but for the channel's lattice and spin–orbit shift and the permittivity, which are VASP's. The interfaces are abrupt, with no interlayer. A stack has a gap if r²SCAN gives it over 0.3 eV at its one k-point. The others are averaged in, and the barriers are unsound if they are the majority. The optical permittivity is from r²SCAN in VASP.", "check_against_measurements": {"summary": "Barriers for holes were compared with 18 photoemission values from three groups, mostly of simple oxides on GaN. A change of insulator within one group's values was 0.63 eV off, against 1.03 eV for predicting no change, but among the metal oxides alone it was hardly better than predicting no change. Barriers for electrons failed the same check (1.6 eV off, no better than no change), and oxynitrides, the interface's own dipole and the other properties are unchecked.", "properties": {"barrier for holes": {"bar": "missed, with an error in a change of 0.63 eV, where 0.5 was allowed and predicting no change gives 1.03", "least_change_taken_as_resolved": "0.65 eV"}}, "failed": {"barrier for electrons": "an error in a change of 1.63 eV, against a bar of 0.50 and 1.60 for predicting no change"}}, "known_limit": "Against 12 measured cases on GaN and SiC, ten of this method's conduction edges were within about 0.8 eV, as often high as low. MgO's was about 3 eV too low, and that of an oxide of Al and Ti 1.5 eV too high. So a change in the barrier for electrons between insulators was no better than predicting none.", "caveats": ["By our own rule, a cell is partly crystallised if its cations' strongest Bragg peak is over half a perfect crystal's. Glassy ones have 0.15 to 0.4 of it, and some lie between.", "The hybrid's gaps of these glasses can miss those of real films by about 2 eV either way. Silica's is 9.9 eV against a measured 8.9 (Afanas'ev and Stesmans, 2000), and MgO's barriers on GaN are 2.3 eV for holes and 0.1 for electrons, against a measured 1.2 and 2.8 (Supardan and colleagues, 2019)."], "against_photoemission": "This very pair wasn't compared. In the check's SiO₂ on 4H-SiC, the insulator's conduction edge over the channel's valence edge is 0.13 eV above one group's measured value, and the barrier for holes is 0.88 eV above one group's measured value. Nitrogen moves the valence edge, and this design may miss by another amount.", "percent_of_stacks_with_a_gap": 100.0, "channel_gap_ev": 3.137, "values": {"electron_barrier_ev": 1.05, "hole_barrier_ev": 2.111, "insulator_gap_ev": 6.298, "density_g_cm3": 4.158, "optical_permittivity": 2.852}, "standard_errors_of_sampling": {"electron_barrier_ev": 0.168, "hole_barrier_ev": 0.17, "insulator_gap_ev": 0.121, "density_g_cm3": 0.066, "optical_permittivity": 0.044}, "partly_crystallised_but_counted_with_the_rest": {"stacks": "0 of 10", "cells_of_the_glass": "0 of 6"}, "definitions": "The barrier for holes is the channel's valence edge less the insulator's, and that for electrons is the insulator's conduction edge less the channel's. By our own rule, the glass's valence edge passes over one filled level for every 20 anions, which in oxides usually puts it 0.2 to 0.7 eV under the highest, and with nitrogen can put it further. Its conduction edge passes over up to as many empty levels that are spread over fewer than ten atoms.", "run_times": ["r²SCAN and HSE06 on the channel's crystal in our DFT code (8 atoms): 8 s on 16 vCPUs (Intel Xeon).", "melt, quench and vibrations of the glass with PET-MAD, 6 runs (108 atoms): 1,920 to 2,164 s each on 4 vCPUs (AMD EPYC).", "r²SCAN relaxation of the glass in our DFT code, 6 runs (108 atoms): 183 to 544 s each on 16 vCPUs (AMD EPYC, Intel Xeon).", "levels of the glass in our DFT code, once with HSE06 and twice with dielectric-dependent PBE0, 6 runs (108 atoms): 189 to 518 s each on 16 vCPUs (AMD EPYC, Intel Xeon).", "melt and quench of the insulator on the channel with PET-MAD, 10 runs (288 atoms): 819 to 2,105 s each on 16 vCPUs (AMD EPYC, Intel Xeon).", "r²SCAN relaxation of the stack in our DFT code, 10 runs (384 atoms): 202 to 443 s each on 16 vCPUs (AMD EPYC, Intel Xeon)."]}